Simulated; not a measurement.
{"material": "amorphous Zr₇₄La₂₆ oxide", "family": "optical oxide films and glasses", "design": {"base": "Zr", "second": "La", "second_percent": 26, "third": null, "third_percent": 0, "fourth": null, "fourth_percent": 0}, "nominal_atomic_percent": {"La": 9.06, "O": 65.16, "Zr": 25.78}, "method": "One cell of this glass, which learned potentials quenched from the melt and DFT then relaxed. One cell's values scatter about the glass's. Springs kept the hot anions from pairing. So fast a quench leaves more disorder than a real glass has, and the composition may really crystallise or unmix. VASP then calculated the cells in r²SCAN+rVV10 at one k-point, without spin. A cell counts as relaxed if no force is over 0.15 eV/Å. A learned potential proposes how the ions follow a strain or a field, and directions in which it slides are pinned. That can leave one cell's modulus a fifth too high. The moduli are Voigt's averages, an upper bound. Neighbours are counted within 1.32 times the cation's usual distance to its three nearest anions, and their means are over the cations. The mean bond length averages each kind of bond's median. The formation energy is from the elements' crystals and molecules, whose runs had their own cutoff and k-meshes, with no correction. The electrons' responses are plain r²SCAN's. The spectrum is of independent electrons on a finer mesh, with the empty bands raised by HSE06's shift. Tauc's line is fitted where α is 30,000 to 200,000 per cm, and no gap is given where it ends well below the cells' lowest transitions. The index is at 633 nm, from ε∞ in a finite field, with that spectrum's dispersion.", "check_against_measurements": {"summary": "Against measurements on dense films and bulk glasses of oxides and oxynitrides, this method's mean error, and its root-mean-square error in a change, were: density 1% low and 5% (45 cases); Young's modulus 18% low and 21% (29 cases); index 1% high and 3% (34 cases); dielectric constant κ 3% low and 37% (76 cases); Tauc gap 13% low and 23% (31 cases, and 1 with no value). Over amorphous materials of all sorts, they were 1% high and 2% for 50 bond lengths, and 1% high and 13% for 53 coordination numbers. No formation energy or thermal conductivity was compared.", "properties": {"density": {"bar": "met", "least_change_taken_as_resolved": "12%"}, "Young's modulus": {"bar": "missed, with an error in a change of 21% (23% among films), against a bar of 11% and 64% for predicting no change", "least_change_taken_as_resolved": "26%"}, "refractive index": {"bar": "missed, with an error in a change of 4.1% among films, against a bar of 3.5% and 19% for predicting no change", "least_change_taken_as_resolved": "7%"}, "dielectric constant κ": {"bar": "missed, with an error in a change of 37% (45% among films), against a bar of 15% and 90% for predicting no change", "least_change_taken_as_resolved": "57%"}, "Tauc gap": {"bar": "missed, with an error in a change of 23%, against a bar of 9% and 39% for predicting no change", "least_change_taken_as_resolved": "26%"}, "mean bond length": {"bar": "missed, with an error in a change of 2.7% among films, against a bar of 2% and 22% for predicting no change", "least_change_taken_as_resolved": "4%"}, "mean coordination number": {"bar": "missed, with an error in a change of 13% (15% among films), against a bar of 10% and 69% for predicting no change", "least_change_taken_as_resolved": "17%"}}}, "known_limit": "In the comparison with measurements, five of nine films with much La or Zr had a calculated κ of 1.6 to 1.8 times the measured one, though two of LaLuO₃ had a third too little. So a rise in κ that comes from adding either may not be real.", "atoms_in_the_cell": {"La": 8, "O": 64, "Zr": 26}, "density_g_per_cm3": 5.708, "youngs_modulus_gpa": 132.764, "mean_coordination": 6.794, "mean_bond_length_angstrom": 2.237, "formation_energy_ev_per_atom": -3.727, "static_dielectric_constant": 23.228, "refractive_index": 2.15, "tauc_gap_ev": 5.196, "bulk_modulus_gpa": 118.476, "shear_modulus_gpa": 50.549, "electronic_dielectric_constant": 4.468, "hse06_gap_between_levels_at_gamma_ev": 5.284, "failures": [], "structure_from_the_learned_potential": {"cubic_cell_side_angstrom": 10.948, "positions_angstrom": {"La": [[9.366, 4.213, 4.568], [3.853, 1.327, 1.562], [7.561, 7.904, 9.737], [4.359, 7.542, 0.928], [1.644, 4.99, 6.602], [1.847, 1.753, 4.439], [9.137, 10.636, 4.675], [9.519, 4.126, 9.322]], "O": [[3.405, 6.889, 6.6], [5.378, 0.258, 10.913], [3.02, 7.51, 9.591], [1.806, 0.457, 2.482], [0.14, 10.109, 0.144], [10.295, 2.026, 0.136], [6.786, 3.394, 8.576], [3.062, 10.211, 5.023], [7.948, 3.345, 0.058], [8.983, 6.877, 0.638], [0.722, 7.421, 10.81], [0.71, 4.859, 2.57], [2.71, 9.282, 0.863], [2.82, 4.348, 8.877], [8.084, 0.52, 10.929], [0.326, 3.222, 5.586], [0.538, 6.069, 8.458], [3.033, 3.977, 4.938], [8.923, 1.742, 5.759], [8.69, 6.371, 8.325], [0.463, 0.554, 8.544], [5.101, 4.597, 6.925], [9.586, 6.506, 3.18], [8.121, 3.824, 2.617], [5.26, 3.496, 10.936], [0.906, 8.845, 8.11], [2.883, 5.656, 0.906], [6.948, 3.612, 5.468], [10.468, 2.411, 2.775], [8.425, 0.323, 2.558], [4.97, 4.133, 3.159], [9.244, 9.272, 8.936], [0.581, 3.175, 8.322], [5.418, 8.912, 9.493], [4.223, 1.604, 4.039], [5.291, 10.498, 2.874], [6.612, 0.698, 8.512], [1.326, 8.592, 5.606], [5.319, 6.091, 9.401], [9.302, 8.467, 5.925], [2.355, 1.382, 6.911], [0.288, 4.748, 0.054], [8.798, 4.026, 7.054], [5.16, 8.585, 4.986], [10.551, 6.209, 5.972], [6.972, 10.322, 5.711], [7.538, 6.205, 5.142], [6.447, 7.374, 7.293], [4.314, 2.002, 8.987], [2.745, 10.78, 9.293], [2.501, 3.096, 2.441], [9.05, 1.668, 8.425], [6.495, 1.857, 1.591], [7.651, 8.691, 3.542], [6.309, 6.069, 1.585], [5.509, 1.543, 6.166], [3.847, 6.957, 3.157], [1.802, 6.298, 4.537], [10.604, 9.431, 3.453], [3.991, 9.573, 7.379], [1.047, 7.672, 2.509], [6.866, 8.625, 0.99], [2.126, 2.168, 0.007], [0.286, 0.258, 5.836]], "Zr": [[6.805, 10.561, 1.616], [7.819, 7.175, 2.273], [1.859, 5.809, 10.025], [3.219, 7.916, 4.892], [6.324, 4.043, 1.697], [10.631, 1.873, 7.006], [0.971, 9.734, 1.963], [7.152, 5.279, 6.859], [7.1, 8.249, 5.488], [5.034, 10.788, 4.915], [1.858, 10.274, 6.868], [4.549, 7.603, 8.088], [7.355, 2.049, 7.006], [8.806, 2.084, 1.58], [2.208, 1.958, 8.964], [2.775, 5.129, 3.072], [0.814, 3.088, 1.3], [4.812, 10.769, 8.877], [6.594, 1.938, 10.244], [10.243, 7.528, 7.582], [1.666, 9.117, 9.987], [10.844, 6.378, 1.436], [4.949, 3.275, 5.075], [4.841, 4.172, 8.959], [0.02, 7.578, 4.436], [9.766, 0.154, 9.727]]}}, "structure_relaxed_by_dft": {"cubic_cell_side_angstrom": 10.945, "positions_angstrom": {"La": [[9.381, 4.212, 4.56], [3.872, 1.365, 1.567], [7.558, 7.888, 9.74], [4.378, 7.531, 0.909], [1.641, 4.991, 6.598], [1.845, 1.75, 4.447], [9.151, 10.632, 4.675], [9.509, 4.153, 9.32]], "O": [[3.391, 6.897, 6.601], [5.378, 0.254, 10.911], [3.015, 7.48, 9.576], [1.806, 0.482, 2.461], [0.161, 10.106, 0.133], [10.294, 1.999, 0.15], [6.791, 3.388, 8.565], [3.051, 10.229, 5.032], [7.947, 3.345, 0.059], [8.987, 6.88, 0.638], [0.731, 7.408, 10.802], [0.705, 4.849, 2.581], [2.717, 9.266, 0.852], [2.82, 4.34, 8.857], [8.085, 0.51, 10.936], [0.337, 3.232, 5.585], [0.518, 6.07, 8.471], [3.042, 3.993, 4.944], [8.92, 1.741, 5.746], [8.674, 6.353, 8.322], [0.451, 0.568, 8.532], [5.117, 4.62, 6.933], [9.588, 6.503, 3.181], [8.113, 3.814, 2.614], [5.259, 3.479, 10.929], [0.895, 8.85, 8.107], [2.865, 5.645, 0.908], [6.95, 3.616, 5.475], [10.458, 2.399, 2.797], [8.399, 0.33, 2.579], [4.969, 4.118, 3.143], [9.243, 9.261, 8.953], [0.564, 3.188, 8.338], [5.394, 8.898, 9.505], [4.227, 1.61, 4.036], [5.276, 10.492, 2.873], [6.607, 0.685, 8.499], [1.319, 8.603, 5.613], [5.325, 6.082, 9.418], [9.296, 8.47, 5.919], [2.347, 1.412, 6.908], [0.286, 4.73, 0.059], [8.82, 4.016, 7.043], [5.157, 8.584, 4.994], [10.552, 6.216, 5.976], [6.975, 10.331, 5.709], [7.531, 6.212, 5.136], [6.453, 7.375, 7.298], [4.316, 2.002, 8.984], [2.722, 10.764, 9.231], [2.503, 3.104, 2.445], [9.031, 1.67, 8.433], [6.497, 1.852, 1.595], [7.647, 8.699, 3.539], [6.307, 6.06, 1.584], [5.495, 1.552, 6.168], [3.852, 6.957, 3.153], [1.795, 6.309, 4.533], [10.611, 9.432, 3.433], [4.018, 9.573, 7.358], [1.052, 7.661, 2.509], [6.855, 8.611, 0.988], [2.131, 2.172, 0.002], [0.287, 0.27, 5.837]], "Zr": [[6.79, 10.551, 1.618], [7.817, 7.174, 2.277], [1.858, 5.779, 10.022], [3.211, 7.924, 4.89], [6.329, 4.039, 1.681], [10.613, 1.891, 7.007], [0.991, 9.742, 1.957], [7.164, 5.275, 6.855], [7.098, 8.257, 5.489], [5.026, 10.791, 4.919], [1.857, 10.284, 6.883], [4.552, 7.594, 8.082], [7.352, 2.034, 6.999], [8.797, 2.075, 1.594], [2.202, 1.97, 8.955], [2.772, 5.135, 3.073], [0.81, 3.064, 1.313], [4.807, 10.764, 8.879], [6.606, 1.926, 10.23], [10.238, 7.53, 7.583], [1.676, 9.09, 9.985], [10.848, 6.373, 1.435], [4.951, 3.281, 5.069], [4.845, 4.16, 8.954], [0.025, 7.58, 4.432], [9.768, 0.16, 9.738]]}}, "run_times": ["melt and quench on the learned potential PET-MAD-S 1.6 (with VASP's single points, to correct its pressure), 6 runs (98 to 103 atoms): 4,553 to 8,052 s each on 4 vCPUs (AMD EPYC, Intel Xeon).", "r²SCAN+rVV10 relaxation in VASP, 6 runs (98 to 103 atoms): 388 to 1,255 s each on 16 vCPUs (AMD EPYC, Intel Xeon).", "r²SCAN response to a field in VASP, 4 runs (98 to 103 atoms): 1,866 to 3,425 s each on 16 vCPUs (AMD EPYC, Intel Xeon).", "r²SCAN+rVV10 force constants in VASP, 4 runs (98 to 103 atoms): 763 to 1,413 s each on 16 vCPUs (AMD EPYC, Intel Xeon).", "r²SCAN+rVV10 elastic constants in VASP, 6 runs (98 to 103 atoms): 898 to 2,430 s each on 16 vCPUs (AMD EPYC, Intel Xeon).", "HSE06 levels in VASP, 4 runs (98 to 103 atoms): 338 to 695 s each on 16 vCPUs (AMD EPYC).", "r²SCAN optical spectrum in VASP, 4 runs (98 to 103 atoms): 948 to 1,513 s each on 16 vCPUs (AMD EPYC, Intel Xeon)."]}